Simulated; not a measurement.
{"material": "amorphous SiO₂/largely crystalline HfO₂ with an oxide layer of 50% Bi and 50% Sc, at 3.6×10¹⁴ cations/cm²", "family": "thinner and thicker dipole layers between amorphous silica and largely crystalline hafnia", "design": {"dopant": "Sc", "codopant": "Bi", "share": 50, "cations": 4}, "added_cations_1e14_per_cm2": {"Bi": 1.81, "Sc": 1.81}, "method": "Learned potentials made this structure. NEP89 quenched the two films, and PET-MAD relaxed them, and then, with every mass set to 25 u, melted the middle of the stack at 5000 K, held it at 3200 K for 4.5 ps, cooled it to 1400 K in 9 ps and then to 100 K, and relaxed it. r²SCAN at 500 eV (PAW, Γ point, dipole correction) then relaxed it for up to 12 steps, towards 0.12 eV/Å. Atoms tagged 0 stayed where the potentials put them, and those tagged 2 moved as one body. The undoped stacks' and crystalline oxides' values were calculated beforehand in the DFT code, with the same PAW files. A threshold shift is the vacuum step of a blank, which is the same stack with a layer of HfO₂, less this stack's. The blank's layer has as many cations as this one. What HSE06 adds to the blank is taken from a blank with eight. No cell was tested for whether bonds still join the silica to the hafnia.", "check_against_measurements": "At this dose the method failed its check. With La, Al and Y, mean shifts from the blank were 0.165 V off, where predicting no shift gives 0.166, though the three came out in the measured order. From the stack with no layer, which wasn't the check's zero, they were 0.05 V off. The measured values were interpolated or scaled from other doses, and the other elements and quantities are unchecked at this one. No measured shift was compared for Bi. Measured with Sc alone, in other stacks: −0.05 V for a whole film of its oxide, with fixed charge taken out (Adachi et al., ECS Transactions 11(4), 157, 2007).", "limits": "There is no silicon channel, gate metal or fixed charge, and the layer was put at the interface by hand. The potentials have no explicit long-range electrostatics. PET-MAD's energies favour large dipoles more than r²SCAN's do, so it probably exaggerates differences between layers. The slab's free faces can set its gap. The melt's height is fixed by an assumed volume for each oxide, which the added thickness mostly repeats.", "note": "This is one small glass. Its step scatters from glass to glass by 0.6 to 1.2 V, depending on the layer, so only the mean of many is a prediction. A state's shares are as the DFT code divides it among the atoms, and another division would give other shares.", "zero_of_the_shifts": "The blank only adds HfO₂ to HfO₂, which should shift nothing, yet its vacuum step lies 0.21 ± 0.05 V from that of the stack with no layer, for an unknown cause. So the zero of these shifts is unsure by about that much, and those from the blank were mostly more negative than the measured ones.", "threshold_shift_of_all_cells_V": {"mean": -0.332, "standard_error": 0.062, "cells": 126, "mean_from_the_stack_with_no_layer": -0.119}, "left_out_of_the_mean_because": "the gap was under 0.2 eV", "r2SCAN": {"vacuum_step_hafnia_less_silica_eV": -3.43, "slab_gap_eV": 0.033, "highest_filled_state_shares": {"O": 0.96, "Si": 0.04, "Hf": 0.0, "Sc": 0.0, "Bi": 0.0}, "lowest_empty_state_shares": {"O": 0.41, "Si": 0.02, "Hf": 0.03, "Sc": 0.0, "Bi": 0.54}, "threshold_shift_V": 2.472, "largest_force_left_eV_per_angstrom": 0.296, "dopants": {"Bi": {"effective_coordination_number": 3.95, "oxygen_bond_angstrom": 2.224, "share_of_its_oxygens_on_Si": 0.33, "share_of_its_oxygens_on_Hf": 0.67}, "Sc": {"effective_coordination_number": 4.73, "oxygen_bond_angstrom": 2.076, "share_of_its_oxygens_on_Si": 0.36, "share_of_its_oxygens_on_Hf": 0.82}}, "Si_O_Si_bridges": 43, "oxygens_on_one_Si": 10, "O_O_bonds": 0}, "structure_from_the_learned_potentials": {"cell_angstrom": [10.5, 10.5, 28.0], "elements": "O O O Si O O Si Si O O O O O O Si O O Si Si O O O Si O O Si Si Si Si O O O Si Si O O O O O O O O O Si O Si O O O O O O Si Si Si O Si O Si O Si O O Si O Si Si O O O O O O O Hf O O O Hf O O O Hf O O O O Hf Hf Hf O Hf Hf Hf O Hf Hf O Hf O Hf Hf O O O Hf Hf O O O O O Hf O O O Hf O O O Hf Hf O Hf O Hf Hf O O O O O O O O O Hf O O O O O O O O O Sc Sc O Bi O Bi O O", "tags": "0010101110110011100001100000111101010111100011001100110001111111000011002121222112111212221121211121112122122111121222122221211111122211222212121111111111", "positions_angstrom": [[1.993, 1.491, 8.97], [4.124, 2.274, 7.573], [0.871, 4.053, 15.12], [9.264, 4.665, 6.049], [8.601, 9.027, 10.287], [5.684, 2.677, 5.542], [4.979, 10.292, 12.001], [4.084, 4.192, 11.244], [8.051, 0.942, 10.269], [8.797, 4.752, 7.603], [6.639, 7.302, 10.849], [1.221, 8.261, 10.182], [2.145, 7.383, 8.033], [10.11, 0.345, 8.725], [6.862, 5.696, 10.664], [7.649, 8.77, 12.838], [3.581, 3.582, 9.815], [0.971, 0.713, 7.963], [4.201, 2.12, 5.967], [4.209, 0.537, 5.605], [8.827, 8.846, 6.058], [6.664, 5.72, 14.514], [8.678, 10.345, 9.287], [0.707, 1.694, 6.68], [6.186, 9.282, 6.038], [2.077, 8.446, 6.8], [9.853, 7.606, 6.368], [4.667, 9.713, 6.426], [5.85, 2.466, 12.801], [3.729, 9.851, 16.833], [6.98, 2.818, 11.704], [6.859, 4.952, 9.225], [0.854, 7.152, 8.998], [8.36, 2.309, 11.016], [7.365, 2.613, 7.672], [2.933, 5.056, 11.959], [4.688, 10.034, 8.014], [3.452, 0.301, 11.725], [2.349, 7.854, 12.777], [0.941, 9.928, 12.19], [4.43, 2.944, 12.229], [10.065, 7.369, 7.995], [2.804, 2.816, 5.394], [7.881, 3.848, 8.59], [6.061, 9.815, 10.911], [7.207, 4.222, 14.876], [1.689, 9.894, 7.405], [1.978, 3.761, 7.671], [10.42, 7.255, 12.169], [5.468, 5.114, 11.302], [3.549, 8.567, 6.125], [7.71, 10.076, 8.062], [2.144, 0.419, 12.774], [10.02, 5.817, 11.394], [2.926, 2.761, 8.54], [8.186, 3.61, 5.376], [1.425, 3.113, 6.286], [4.782, 8.872, 12.834], [7.29, 8.756, 11.211], [6.151, 9.61, 17.902], [3.432, 8.648, 13.761], [9.463, 2.127, 12.136], [8.78, 3.323, 9.83], [1.068, 8.365, 11.778], [9.304, 6.249, 5.632], [7.235, 2.443, 6.05], [7.643, 9.903, 6.451], [7.726, 0.898, 5.759], [8.4, 5.583, 11.316], [0.327, 5.892, 9.96], [0.268, 4.088, 5.715], [0.856, 7.983, 5.817], [8.253, 4.765, 22.572], [6.746, 8.778, 15.368], [1.709, 3.012, 22.196], [9.631, 3.028, 17.026], [8.251, 1.266, 22.568], [0.238, 10.014, 20.811], [9.624, 8.263, 21.097], [1.455, 8.179, 18.73], [6.165, 3.111, 14.236], [0.236, 3.015, 20.809], [5.411, 4.94, 17.489], [1.574, 1.834, 13.192], [4.272, 3.218, 17.063], [2.961, 10.02, 20.613], [4.026, 6.356, 16.989], [1.71, 10.013, 22.198], [1.71, 6.512, 22.192], [6.961, 6.513, 22.2], [1.606, 1.572, 18.004], [2.898, 3.011, 18.529], [4.376, 8.265, 21.094], [5.018, 8.22, 16.917], [3.004, 8.265, 22.564], [7.877, 10.163, 18.58], [8.112, 6.403, 18.519], [8.687, 3.86, 14.409], [6.957, 3.012, 22.196], [8.983, 8.305, 18.796], [8.142, 3.144, 18.45], [10.342, 1.083, 16.974], [0.561, 1.264, 22.624], [4.179, 7.79, 14.897], [3.004, 4.762, 22.562], [9.624, 1.263, 21.097], [2.503, 9.931, 18.398], [5.813, 8.267, 22.624], [5.486, 3.012, 20.806], [9.802, 1.052, 14.894], [0.929, 9.905, 17.027], [9.374, 1.212, 18.891], [10.275, 2.74, 13.804], [2.962, 6.515, 20.608], [8.7, 10.272, 16.762], [5.488, 6.515, 20.81], [4.371, 1.262, 21.096], [0.563, 4.766, 22.622], [6.448, 6.819, 17.505], [8.212, 10.014, 20.613], [6.959, 10.013, 22.196], [9.622, 4.764, 21.097], [8.254, 8.263, 22.57], [0.164, 4.847, 16.904], [0.563, 8.261, 22.623], [2.618, 6.53, 18.443], [8.553, 9.683, 14.765], [2.753, 10.075, 14.086], [1.33, 6.56, 16.741], [4.009, 8.206, 18.831], [6.854, 4.69, 18.901], [8.21, 6.513, 20.614], [0.238, 6.513, 20.802], [5.812, 4.763, 22.621], [6.884, 1.565, 18.382], [4.048, 1.18, 18.888], [4.375, 4.763, 21.092], [5.81, 1.263, 22.623], [2.957, 3.009, 20.609], [3.003, 1.265, 22.572], [9.438, 4.786, 18.948], [8.208, 3.017, 20.612], [9.849, 8.433, 15.108], [5.49, 10.014, 20.804], [9.272, 6.311, 16.898], [7.014, 3.953, 16.509], [6.234, 7.569, 13.943], [0.026, 8.076, 17.044], [1.62, 4.575, 18.296], [5.234, 1.122, 17.038], [4.084, 4.816, 19.045], [1.791, 5.518, 13.637], [5.723, 0.851, 13.002], [0.161, 4.726, 12.459]]}, "structure_after_r2SCAN": {"cell_angstrom": [10.5, 10.5, 28.0], "elements": "O O O Si O O Si Si O O O O O O Si O O Si Si O O O Si O O Si Si Si Si O O O Si Si O O O O O O O O O Si O Si O O O O O O Si Si Si O Si O Si O Si O O Si O Si Si O O O O O O O Hf O O O Hf O O O Hf O O O O Hf Hf Hf O Hf Hf Hf O Hf Hf O Hf O Hf Hf O O O Hf Hf O O O O O Hf O O O Hf O O O Hf Hf O Hf O Hf Hf O O O O O O O O O Hf O O O O O O O O O Sc Sc O Bi O Bi O O", "tags": "0010101110110011100001100000111101010111100011001100110001111111000011002121222112111212221121211121112122122111121222122221211111122211222212121111111111", "positions_angstrom": [[1.993, 1.491, 8.97], [4.124, 2.274, 7.573], [0.816, 3.734, 15.039], [9.264, 4.665, 6.049], [8.558, 8.9, 10.175], [5.684, 2.677, 5.542], [4.833, 10.163, 11.751], [4.044, 4.175, 11.251], [8.13, 0.792, 10.342], [8.797, 4.752, 7.603], [6.558, 7.215, 10.778], [1.132, 8.291, 10.143], [2.145, 7.383, 8.033], [10.11, 0.345, 8.725], [6.817, 5.621, 10.635], [7.482, 8.712, 12.654], [3.58, 3.552, 9.831], [0.971, 0.713, 7.963], [4.201, 2.12, 5.967], [4.209, 0.537, 5.605], [8.827, 8.846, 6.058], [6.485, 5.506, 14.279], [8.708, 10.272, 9.256], [0.707, 1.694, 6.68], [6.186, 9.282, 6.038], [2.077, 8.446, 6.8], [9.853, 7.606, 6.368], [4.667, 9.713, 6.426], [5.773, 2.311, 12.616], [3.211, 9.483, 16.578], [6.731, 2.659, 11.375], [6.808, 4.898, 9.2], [0.854, 7.152, 8.998], [8.228, 2.253, 10.921], [7.365, 2.613, 7.672], [2.912, 5.092, 11.913], [4.688, 10.034, 8.014], [3.308, 0.213, 11.513], [2.124, 7.756, 12.668], [0.766, 9.885, 12.128], [4.339, 2.951, 12.302], [10.065, 7.369, 7.995], [2.804, 2.816, 5.394], [7.881, 3.848, 8.59], [5.959, 9.722, 10.698], [7.129, 4.095, 14.747], [1.689, 9.894, 7.405], [1.978, 3.761, 7.671], [10.174, 7.272, 12.062], [5.451, 5.061, 11.333], [3.549, 8.567, 6.125], [7.71, 10.076, 8.062], [2.039, 0.331, 12.59], [9.965, 5.776, 11.364], [2.926, 2.761, 8.54], [8.186, 3.61, 5.376], [1.425, 3.113, 6.286], [4.604, 8.73, 12.571], [7.192, 8.691, 11.022], [5.661, 9.28, 17.606], [3.276, 8.533, 13.529], [9.158, 2.246, 12.192], [8.771, 3.26, 9.798], [0.86, 8.32, 11.714], [9.304, 6.249, 5.632], [7.235, 2.443, 6.05], [7.643, 9.903, 6.451], [7.726, 0.898, 5.759], [8.343, 5.484, 11.283], [0.327, 5.879, 9.959], [0.268, 4.088, 5.715], [0.856, 7.983, 5.817], [7.684, 4.436, 22.291], [6.495, 8.534, 15.061], [1.14, 2.684, 21.915], [9.212, 2.71, 16.898], [7.682, 0.937, 22.287], [-0.331, 9.685, 20.53], [9.055, 7.934, 20.816], [0.945, 7.818, 18.473], [6.434, 2.821, 13.985], [-0.333, 2.686, 20.528], [4.907, 4.614, 17.215], [1.455, 1.742, 13.03], [3.809, 2.892, 16.789], [2.392, 9.692, 20.332], [3.493, 6.014, 16.672], [1.141, 9.685, 21.918], [1.141, 6.183, 21.911], [6.392, 6.184, 21.919], [1.136, 1.212, 17.838], [2.378, 2.718, 18.234], [3.807, 7.936, 20.814], [4.522, 7.874, 16.676], [2.435, 7.937, 22.284], [7.391, 9.845, 18.275], [7.585, 6.083, 18.242], [8.752, 3.978, 14.653], [6.388, 2.684, 21.916], [8.452, 7.987, 18.547], [7.622, 2.84, 18.183], [9.905, 0.79, 16.792], [-0.008, 0.936, 22.344], [3.972, 7.576, 14.618], [2.435, 4.434, 22.282], [9.055, 0.935, 20.816], [1.999, 9.579, 18.147], [5.244, 7.938, 22.344], [4.917, 2.684, 20.526], [9.585, 0.877, 14.727], [0.445, 9.58, 16.826], [8.84, 0.884, 18.672], [10.221, 2.554, 13.736], [2.394, 6.186, 20.328], [8.276, 10.012, 16.505], [4.92, 6.186, 20.529], [3.802, 0.934, 20.816], [-0.006, 4.437, 22.341], [5.921, 6.486, 17.234], [7.643, 9.685, 20.333], [6.39, 9.685, 21.916], [9.053, 4.435, 20.816], [7.685, 7.935, 22.289], [-0.402, 4.54, 16.481], [-0.006, 7.932, 22.342], [2.066, 6.159, 18.133], [8.247, 9.472, 14.484], [2.696, 9.999, 13.886], [0.804, 6.242, 16.45], [3.497, 7.848, 18.569], [6.282, 4.362, 18.672], [7.642, 6.185, 20.333], [-0.331, 6.184, 20.522], [5.243, 4.435, 22.341], [6.387, 1.244, 18.023], [3.563, 0.859, 18.612], [3.806, 4.434, 20.812], [5.241, 0.934, 22.342], [2.388, 2.68, 20.329], [2.434, 0.936, 22.292], [8.867, 4.493, 18.698], [7.639, 2.688, 20.332], [9.504, 8.193, 14.857], [4.921, 9.686, 20.523], [8.745, 6.058, 16.641], [6.674, 3.767, 16.318], [6.046, 7.346, 13.63], [-0.478, 7.762, 16.79], [1.08, 4.231, 17.973], [4.704, 0.768, 16.743], [3.545, 4.506, 18.758], [1.806, 5.353, 13.662], [5.564, 0.702, 12.793], [0.12, 4.716, 12.448]]}, "run_times": ["melt and quench of 2 cells with the learned potential PET-MAD, 64 runs (154 atoms): 2,175 to 4,203 s each on 4 vCPUs (AMD EPYC, Intel Xeon).", "r²SCAN relaxation, 128 runs (154 atoms): 75 to 1,168 s each on 16 vCPUs (AMD EPYC, Intel Xeon).", "HSE06 single point, 4 runs (154 atoms): 345 to 671 s each on 16 vCPUs (AMD EPYC, Intel Xeon)."]}